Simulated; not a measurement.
{"formula": "AlPSe2S2", "space_group": "P222", "property": "large polarons", "method": {"name": "r²SCAN+rVV10, by Fröhlich's model and Feynman's solution of it, from the band masses, the Born charges and the vibrations at Γ, with the response to a field in r²SCAN", "program": "dft", "known_error": "In our tests on six simple semiconductors and halides, the electrons' coupling lay within 20% of the value that follows from measurements in five (listed by Devreese, arXiv:cond-mat/0004497) and was half of it in CuCl (whose measured phonon we took from memory), and holes, edges of d or f bands and compounds of Pb, Bi or Po weren't tested."}, "notes": ["Spin–orbit coupling is left out. Where an edge is made of the levels of Se, other than s levels, it can change that carrier's mass severalfold, and the other values change with the mass.", "Masses are in electron masses, at the polar phonons' energy from each band edge, and α is the Fröhlich coupling. The model leaves out short-range forces, which can trap a carrier whatever its α.", "Here k is in the reciprocal vectors of the cell that is given.", "The remaining notes are on the crystal's structure and ground state.", "The gap in r²SCAN+rVV10 is typically 20 to 30% too narrow, by our tests."], "caution": "Some of these results are doubtful; see the notes after them.", "structure": {"cell": {"a": 5.672, "b": 5.939, "c": 9.637}, "sites": [["Al", "1a", 0, 0, 0], ["Al", "1f", 0.5, 0, 0.5], ["P", "1b", 0.5, 0, 0], ["P", "1h", 0.5, 0.5, 0.5], ["Se", "4u", 0.275, 0.2716, 0.3749], ["S", "4u", 0.2748, 0.1989, 0.8847]], "relaxed_in": "r²SCAN+rVV10", "starting_structure": "a calculated one, made by putting other elements into a structure from the Materials Project or the Crystallography Open Database and relaxing it with the learned potential PET-OMat"}, "values": {"electron_frohlich_coupling": 0.88, "electron_polaron_binding_meV": 44, "electron_polaron_mass_m_e": 1.6, "hole_frohlich_coupling": 0.985, "hole_polaron_binding_meV": 49, "hole_polaron_mass_m_e": 1.9, "mean_longitudinal_polar_phonon_meV": 50}, "ground_state": {"method": "r²SCAN+rVV10", "program": "dft", "energy_above_hull_meV_per_atom": 35, "magnetic_order": "none"}, "notes_on_the_results": {"notes": ["ε∞ is 4.28 and ε₀ is 5.41, and 1/ε∞ − 1/ε₀, as a mean over directions, is 0.0477. The longitudinal polar modes that screen most lie between 46 and 71 meV.", "Electrons, at the zone-boundary point k = (0.5, 0.5, 0): the conductivity mass is 1.3, and α uses ⟨√m⟩² = 1.2. Summed over the polar modes, α is 0.88, and with a mean phonon of 49 meV the length √(ħ/2mω) is 7.9 Å. The polaron is bound by 43.9 meV, and its mass is 1.6. With the band's anisotropy, the coupling adds to the polaron's mass, to first order, as α = 0.98 would in a round band. By direction and band, the masses run from about 0.71 to 2.5 or more, so one mass stands for them only roughly.", "Holes, at the zone-boundary point k = (0.5, 0, 0): the conductivity mass is 1.6, and α uses ⟨√m⟩² = 1.5. Summed over the polar modes, α is 0.98, and with a mean phonon of 49 meV the length √(ħ/2mω) is 7.1 Å. The polaron is bound by 49.3 meV, and its mass is 1.9. With the band's anisotropy, the coupling adds to the polaron's mass, to first order, as α = 1.09 would in a round band. By direction and band, the masses run from about 0.91 to 3.1 or more, so one mass stands for them only roughly.", "Each band within 0.12 eV of an edge is calculated out to 0.4 Å⁻¹ from it, and interpolated smoothly between the calculated directions. The conductivity mass is from the carriers' mean squared speed in those bands, by Boltzmann's weights. Their kT is set to two fifths of the phonons' energy, so that a parabolic band's current would be carried at that energy.", "For the coupling and the range of masses, a band is taken as a parabola in each direction, which understates α and the polaron's mass where it flattens further out. Where it doesn't reach the phonons' energy, the parabola is fitted where it comes nearest to that, and is rough. In the coupling, a split-off band counts by its Boltzmann factor at 300 K, or is left out if it's over 0.04 eV away and flat in some direction. A polaron's mass is the conductivity mass times the factor that Feynman's whole solution gives for the ellipsoid that best fits its band.", "The stiffness against its softest strain is too small, or too uncertain, to tell whether the structure is mechanically stable.", "The remaining notes are on the crystal's structure and ground state.", "The crystal's relaxation moved far from the starting structure."]}, "run_times": {"this_property": ["r²SCAN+rVV10 finite-difference Γ-point phonons with their ground state (12 atoms, 48 k-points): 8 s on one H100 GPU.", "r²SCAN DFPT permittivity and Born charges with their ground state (12 atoms, 48 k-points, further k-points of its own for the field's response): 46 s on 4 vCPUs (Intel Xeon 6975P-C).", "r²SCAN+rVV10 single point with band energies, 2 runs (12 atoms, 36 k-points, bands at 56 k-points): 6 to 15 s each on 16 vCPUs.", "r²SCAN+rVV10 single point with band energies (12 atoms, 36 k-points, bands at 4 k-points): 15 s on 4 vCPUs (Intel Xeon).", "Together these used 9.7 vCPU-minutes and 8 s of an H100."]}}